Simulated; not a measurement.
{"formula": "CaNbF7", "space_group": "P2_1/m", "property": "Seebeck coefficient against doping and temperature", "of": {"carriers": "holes"}, "method": {"name": "Boltzmann equation at a constant relaxation time, on r²SCAN's bands with spin–orbit coupling", "program": "The DFT code and BoltzTraP2 26.3.1", "known_error": "In our only tests with gaps over 1 eV in r²SCAN, on three oxides and TiCoSb, whose gaps reach 2.2 eV, it fell short of all 14 measured coefficients, typically by a third."}, "notes": ["BoltzTraP2 interpolated the bands from 107 k-points that symmetry leaves distinct, and misses further points near the edges by about 1 meV.", "Each mass is that of one parabolic band with as many holes and the same conductivity or Seebeck coefficient.", "The values without an axis are for grains of all orientations side by side. In so low a symmetry the axes are the conductivity's principal ones, which are found anew at each doping and temperature.", "While one sign of carrier conducts, the coefficient depends on how the relaxation time changes with energy, and not on its length. The second set of values has scattering in proportion to the density of states, which in doped crystals missed measurements by more, nearly always falling short, and sometimes had the wrong sign.", "Doping only moves the Fermi level in the static crystal's bands, which is crude at 10²¹ per cm³. Phonon drag and polarons are left out, and whether the crystal can be so doped or so heated isn't calculated.", "The remaining notes are on the crystal's structure and ground state.", "The gap of a halide in r²SCAN is typically 25 to 35% too narrow, by our tests."], "caution": "Some of these results are doubtful; see the notes after them.", "structure": {"cell": {"a": 4.757, "b": 7.016, "c": 6.522, "beta": 94.76}, "sites": [["Ca", "2e", 0.0265, 0.25, 0.3246], ["Nb", "2e", 0.4765, 0.25, 0.7818], ["F", "2e", 0.1747, 0.25, 0.9569], ["F", "2e", 0.5998, 0.25, 0.4988], ["F", "2e", 0.6704, 0.25, 0.0606], ["F", "4f", 0.1923, 0.0744, 0.6323], ["F", "4f", 0.3131, 0.5181, 0.2162]], "relaxed_in": "r²SCAN", "starting_structure": "a guess, made by putting other elements into another crystal's structure, and relaxing or resizing it with learned potentials"}, "values": {"net_doping_per_cm3": [1e+18, 1e+19, 1e+20, 1e+21], "seebeck_coefficient_microvolt_per_K": {"300 K": [705, 507, 311, 132], "600 K": [785, 587, 389, 196], "900 K": [829, 630, 432, 236]}, "seebeck_coefficient_with_scattering_by_density_of_states_microvolt_per_K": {"300 K": [644, 446, 252, 89], "600 K": [737, 538, 341, 152], "900 K": [784, 586, 388, 193]}, "seebeck_coefficient_by_axis_microvolt_per_K": {"best conducting": {"300 K": [711, 513, 317, 138], "600 K": [784, 585, 387, 192], "900 K": [818, 619, 421, 223]}, "second": {"300 K": [702, 504, 308, 123], "600 K": [801, 603, 405, 219], "900 K": [866, 668, 470, 278]}, "third": {"300 K": [666, 468, 270, 86], "600 K": [764, 565, 369, 187], "900 K": [840, 641, 444, 256]}}, "conductivity_over_relaxation_time_1e18_per_ohm_m_s": {"300 K": [0.0057, 0.057, 0.56, 4.9], "600 K": [0.0042, 0.042, 0.42, 3.8], "900 K": [0.0031, 0.031, 0.31, 2.9]}, "conductivity_over_relaxation_time_by_axis_1e18_per_ohm_m_s": {"best conducting": {"300 K": [0.013, 0.12, 1.2, 11], "600 K": [0.0095, 0.095, 0.94, 8.7], "900 K": [0.0069, 0.069, 0.69, 6.4]}, "second": {"300 K": [0.0028, 0.028, 0.28, 2.4], "600 K": [0.0021, 0.021, 0.21, 1.9], "900 K": [0.0018, 0.018, 0.18, 1.7]}, "third": {"300 K": [0.0018, 0.017, 0.17, 1.1], "600 K": [0.00096, 0.0096, 0.094, 0.78], "900 K": [0.00071, 0.0071, 0.07, 0.64]}}, "fermi_level_below_the_valence_band_top_eV": {"300 K": [-0.15, -0.09, -0.03, 0.05], "600 K": [-0.36, -0.24, -0.12, 0.01], "900 K": [-0.6, -0.42, -0.24, -0.05]}, "conductivity_mass_in_electron_masses": {"300 K": [4.9, 5.0, 5.0, 5.8], "600 K": [6.7, 6.7, 6.8, 7.4], "900 K": [8.9, 9.0, 9.0, 9.6]}, "seebeck_mass_in_electron_masses": {"300 K": [5.2, 5.2, 5.2, 5.1], "600 K": [4.8, 4.8, 4.8, 4.6], "900 K": [4.5, 4.5, 4.5, 4.4]}, "highest_power_factor_over_relaxation_time_1e10_W_per_m_K2_s": {"300 K": 8.8, "600 K": 15, "900 K": 16}, "doping_at_that_power_factor_per_cm3": {"300 K": 7e+20, "600 K": 1e+21, "900 K": 1e+21}, "seebeck_coefficient_at_that_power_factor_microvolt_per_K": {"300 K": 162, "600 K": 196, "900 K": 236}, "gap_of_these_bands_eV": 5.23}, "ground_state": {"method": "r²SCAN", "program": "dft", "energy_above_hull_meV_per_atom": 0, "magnetic_order": "none"}, "notes_on_the_results": {"notes": ["The bands have a gap of 5.23 eV, against a gap of 5.23 eV without spin–orbit coupling.", "Within 0.3 eV of their top, the valence bands have maxima at Γ (one valley), at the zone-boundary point k = (0, 0.5, 0.5) (one valley, 0.19 eV lower) and at the zone-boundary point k = (0, 0, 0.5) (one valley, 0.26 eV lower). Here k is in the reciprocal axes of the conventional cell. Valleys with a barrier of under 15 meV between them count as one.", "The highest power factor is sought among the dopings of 10¹⁷ to 10²¹ per cm³ that give the coefficient the carriers' own sign, and leave the Fermi level within 0.5 eV of the gap. At 600 and 900 K it is still rising at one of those limits."]}, "run_times": {"this_property": ["r²SCAN+SOC single point with band energies, 2 runs (18 atoms, 48 k-points): 27 s (bands at 63 k-points) and 34 s (bands at 84 k-points) on 16 vCPUs (Intel Xeon).", "BoltzTraP2, band interpolation and Boltzmann transport (18 atoms, 18 bands, 107 irreducible k-points): 5 s on 4 vCPUs (AMD EPYC).", "BoltzTraP2, band interpolation and search for valleys (18 atoms, 18 bands, 107 irreducible k-points): 2 s on 4 vCPUs (AMD EPYC).", "Together these used 17 vCPU-minutes."]}}